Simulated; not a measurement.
{"material": "amorphous Ge₂₆S₇₄", "family": "selector and phase-change alloys", "design": {"base": "S", "second": "Ge", "second_percent": 26, "third": null, "third_percent": 0, "fourth": null, "fourth_percent": 0}, "nominal_atomic_percent": {"Ge": 26.0, "S": 74.0}, "method": "One cell of this glass, which learned potentials quenched from the melt and DFT then relaxed. One cell's values scatter about the glass's. The melts were cooled under a load, which was chosen to bring six trial glasses near their measured densities. So fast a quench leaves more disorder than a real glass has, and the composition may really crystallise or unmix. VASP then calculated the cells in r²SCAN+rVV10 at one k-point, without spin. A learned potential proposes how the ions follow a strain or a field, and directions in which it slides are pinned. That can leave one cell's modulus a fifth too high. The moduli are Voigt's averages, an upper bound. Neighbours are counted within 0.4 Å of the sum of their covalent radii but not across four-membered rings, and their means are over the atoms. The mean bond length averages each kind of bond's median. The formation energy is from the elements' crystals and molecules, with no correction. The electrons' responses are plain r²SCAN's. The spectrum is of independent electrons on a finer mesh, with the empty bands raised by HSE06's shift. Tauc's line is fitted where α is 100,000 to 400,000 per cm. The index is at 1550 nm, from that spectrum alone. The index leaves out the defects' absorption, below the Tauc gap or under 0.25 eV in r²SCAN. A nearly gapless cell's index can be a fifth from the others'.", "check_against_measurements": {"summary": "Against measurements on chalcogenide films and glasses, this method's mean error, and its root-mean-square error in a change, were: density 3% low and 4% (32 cases, and 1 with no value); Young's modulus 14% low and 20% (32 cases); index 7% high and 11% (18 cases); dielectric constant κ 4% high and 24% (8 cases, and 2 with no value); Tauc gap 22% low and 29% (27 cases). Over amorphous materials of all sorts, they were 1% high and 2% for 50 bond lengths, and 1% high and 13% for 53 coordination numbers. Between like materials the Tauc gap did no better than predicting no change. There were too few cases to judge dielectric constant κ. No formation energy or thermal conductivity was compared.", "properties": {"density": {"bar": "met", "least_change_taken_as_resolved": "10%"}, "Young's modulus": {"bar": "missed, with an error in a change of 20%, against a bar of 13% and 44% for predicting no change", "least_change_taken_as_resolved": "22%"}, "refractive index": {"bar": "missed, with an error in a change of 11%, against a bar of 3.5% and 22% for predicting no change", "least_change_taken_as_resolved": "13%"}, "mean bond length": {"bar": "missed, with an error in a change of 2.7% among films, against a bar of 2% and 22% for predicting no change", "least_change_taken_as_resolved": "4%"}, "mean coordination number": {"bar": "missed, with an error in a change of 13% (15% among films), against a bar of 10% and 69% for predicting no change", "least_change_taken_as_resolved": "17%"}}, "failed": {"Tauc gap, between like materials": "an error in a change of 29%, against a bar of 9% and 24% for predicting no change"}}, "atoms_in_the_cell": {"Ge": 26, "S": 74}, "density_g_per_cm3": 2.522, "youngs_modulus_gpa": 10.078, "mean_coordination": 2.52, "mean_bond_length_angstrom": 2.206, "formation_energy_ev_per_atom": -0.218, "static_dielectric_constant": 5.536, "refractive_index": 2.041, "tauc_gap_ev": 2.136, "bulk_modulus_gpa": 9.611, "shear_modulus_gpa": 3.803, "electronic_dielectric_constant": 4.202, "hse06_gap_between_levels_at_gamma_ev": 2.97, "failures": [], "structure_from_the_learned_potential": {"cubic_cell_side_angstrom": 14.029, "positions_angstrom": {"Ge": [[2.639, 3.254, 8.835], [9.691, 0.544, 4.763], [9.205, 1.71, 11.698], [6.412, 7.692, 13.872], [10.721, 2.943, 2.48], [2.188, 9.052, 7.875], [9.569, 8.743, 0.89], [2.927, 3.131, 0.811], [10.506, 9.9, 6.565], [12.126, 13.7, 12.334], [0.23, 13.342, 9.745], [11.452, 6.542, 7.337], [8.087, 5.725, 7.045], [2.823, 6.534, 9.175], [6.765, 13.476, 13.211], [8.305, 12.38, 5.976], [0.014, 7.921, 5.473], [12.837, 0.338, 3.398], [9.029, 3.006, 9.121], [5.315, 5.1, 1.839], [2.718, 12.448, 8.506], [7.031, 9.29, 6.257], [3.766, 13.656, 0.748], [8.732, 5.499, 1.151], [11.488, 10.657, 13.914], [0.417, 12.385, 0.63]], "S": [[9.131, 2.544, 3.985], [13.999, 4.293, 13.77], [7.486, 3.655, 7.662], [10.186, 6.929, 1.987], [8.243, 7.243, 8.738], [10.463, 8.969, 12.873], [12.043, 10.547, 5.065], [13.557, 7.257, 1.422], [3.755, 3.651, 6.89], [4.919, 5.797, 9.603], [12.317, 4.381, 3.148], [11.426, 1.755, 12.06], [8.127, 1.168, 13.573], [12.393, 12.443, 10.501], [2.135, 12.602, 10.658], [8.984, 8.944, 5.28], [1.632, 7.277, 4.018], [4.202, 2.678, 10.365], [6.084, 6.126, 6.037], [4.589, 6.991, 0.915], [7.405, 9.185, 1.141], [7.301, 5.156, 2.808], [13.171, 3.29, 4.663], [5.75, 8.331, 11.828], [9.02, 12.633, 3.877], [6.731, 8.566, 8.376], [9.946, 3.742, 0.553], [9.998, 5.695, 5.87], [10.574, 12.636, 13.467], [8.75, 3.827, 11.175], [2.377, 1.109, 1.601], [5.886, 11.398, 10.761], [11.811, 0.164, 5.391], [12.297, 8.673, 4.272], [5.11, 3.336, 0.473], [13.683, 10.531, 13.659], [1.41, 4.92, 9.644], [4.878, 10.194, 12.051], [4.413, 0.45, 6.227], [3.753, 10.622, 7.795], [13.948, 6.366, 13.642], [7.598, 12.067, 11.684], [3.125, 2.014, 5.828], [0.464, 9.729, 6.696], [9.683, 11.657, 7.594], [4.66, 0.085, 12.786], [10.654, 10.365, 1.916], [2.241, 4.581, 2.376], [1.159, 8.223, 2.264], [3.018, 7.175, 7.042], [5.959, 7.835, 4.906], [11.161, 3.46, 8.543], [0.666, 12.693, 7.649], [11.404, 8.623, 8.143], [1.905, 8.391, 9.998], [3.943, 4.654, 3.536], [4.279, 0.031, 8.226], [13.951, 1.537, 9.724], [13.692, 12.404, 2.764], [2.57, 11.764, 0.679], [5.464, 13.603, 2.19], [7.807, 6.071, 13.25], [1.763, 3.658, 12.998], [1.109, 1.84, 8.067], [4.564, 4.543, 11.168], [6.65, 12.328, 1.107], [11.217, 5.389, 9.256], [0.357, 1.916, 3.769], [8.258, 0.516, 6.483], [13.498, 6.07, 6.58], [0.035, 0.139, 13.38], [6.323, 11.383, 6.0], [11.421, 0.949, 1.802], [8.769, 0.842, 9.682]]}}, "structure_relaxed_by_dft": {"cubic_cell_side_angstrom": 14.104, "positions_angstrom": {"Ge": [[2.657, 3.192, 8.783], [9.694, 0.541, 4.776], [9.241, 1.744, 11.716], [6.454, 7.718, 13.976], [10.723, 2.954, 2.465], [2.248, 9.04, 7.948], [9.653, 8.794, 0.88], [2.989, 3.211, 0.886], [10.54, 9.923, 6.562], [12.162, 13.815, 12.416], [0.245, 13.427, 9.854], [11.511, 6.537, 7.294], [8.145, 5.722, 7.024], [2.977, 6.511, 9.216], [6.717, 13.643, 13.236], [8.313, 12.417, 5.973], [0.039, 7.993, 5.537], [12.868, 0.375, 3.416], [9.083, 2.998, 9.102], [5.391, 5.152, 1.926], [2.718, 12.456, 8.615], [7.07, 9.293, 6.268], [3.76, 13.809, 0.774], [8.795, 5.534, 1.141], [11.548, 10.77, 14.014], [0.409, 12.527, 0.621]], "S": [[9.128, 2.529, 3.968], [0.051, 4.339, 13.965], [7.523, 3.645, 7.651], [10.306, 6.955, 1.923], [8.346, 7.252, 8.685], [10.55, 9.072, 12.945], [12.086, 10.616, 5.096], [13.707, 7.326, 1.532], [3.687, 3.596, 6.793], [5.053, 5.772, 9.701], [12.299, 4.393, 3.147], [11.459, 1.799, 12.136], [8.146, 1.219, 13.587], [12.449, 12.545, 10.597], [2.133, 12.615, 10.774], [9.026, 8.946, 5.269], [1.721, 7.417, 4.106], [4.314, 2.61, 10.225], [6.133, 6.116, 6.04], [4.639, 7.027, 0.968], [7.48, 9.232, 1.13], [7.403, 5.279, 2.853], [13.078, 3.293, 4.698], [5.7, 8.358, 11.956], [9.025, 12.704, 3.87], [6.793, 8.556, 8.384], [9.955, 3.747, 0.524], [10.046, 5.701, 5.821], [10.622, 12.748, 13.578], [8.836, 3.87, 11.149], [2.392, 1.186, 1.672], [5.727, 11.451, 10.911], [11.82, 0.159, 5.395], [12.404, 8.746, 4.317], [5.192, 3.381, 0.561], [13.75, 10.651, 13.758], [1.53, 4.906, 9.644], [4.843, 10.217, 12.246], [4.545, 0.414, 6.382], [3.788, 10.655, 7.899], [14.087, 6.42, 13.844], [7.478, 12.22, 11.679], [3.167, 1.835, 5.86], [0.487, 9.756, 6.836], [9.674, 11.669, 7.602], [4.624, 0.263, 12.884], [10.719, 10.415, 1.945], [2.308, 4.699, 2.432], [1.212, 8.343, 2.358], [3.135, 7.196, 7.08], [6.002, 7.836, 4.921], [11.215, 3.43, 8.485], [0.676, 12.76, 7.756], [11.47, 8.623, 8.11], [2.034, 8.352, 10.073], [4.0, 4.719, 3.616], [4.288, 14.079, 8.365], [14.051, 1.563, 9.824], [13.725, 12.514, 2.749], [2.565, 11.909, 0.647], [5.483, 13.664, 2.187], [7.835, 6.095, 13.323], [1.824, 3.735, 13.142], [0.976, 1.89, 8.088], [4.6, 4.418, 11.165], [6.633, 12.426, 1.018], [11.279, 5.352, 9.206], [0.284, 1.967, 3.861], [8.259, 0.484, 6.506], [13.571, 6.081, 6.546], [0.006, 0.211, 13.453], [6.34, 11.39, 5.965], [11.479, 0.977, 1.787], [8.8, 0.841, 9.713]]}}, "run_times": ["melt and quench on a learned NEP in LAMMPS, and an anneal on PET-MAD-S 1.6, 6 runs (100 atoms): 730 to 1,422 s each on 4 vCPUs (AMD EPYC, Intel Xeon).", "r²SCAN+rVV10 relaxation in VASP, 6 runs (100 atoms): 271 to 525 s each on 16 vCPUs (AMD EPYC, Intel Xeon).", "r²SCAN response to a field in VASP, 4 runs (100 atoms): 1,043 to 2,487 s each on 16 vCPUs (AMD EPYC, Intel Xeon).", "r²SCAN+rVV10 force constants in VASP, 4 runs (100 atoms): 510 to 823 s each on 16 vCPUs (Intel Xeon).", "r²SCAN+rVV10 elastic constants in VASP, 5 runs (100 atoms): 798 to 1,276 s each on 16 vCPUs (AMD EPYC, Intel Xeon).", "HSE06 levels in VASP, 4 runs (100 atoms): 153 to 191 s each on 16 vCPUs (AMD EPYC, Intel Xeon).", "r²SCAN optical spectrum in VASP, 4 runs (100 atoms): 481 to 1,083 s each on 16 vCPUs (AMD EPYC, Intel Xeon).", "r²SCAN+rVV10 elastic constants in VASP, with no result: 1,301 s on 16 vCPUs (AMD EPYC)."]}